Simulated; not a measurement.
{"formula": "Rb3Ho2YSe6", "space_group": "C2/m", "property": "refractive index and optical absorption", "method": {"name": "r²SCAN+rVV10 by independent particles, moved to HSE06's gap, without excitons, local fields, phonons or spin–orbit coupling", "program": "our DFT code", "known_error": "We have no test with 4f electrons held in the core, and in our tests on 54 other crystals with direct gaps over 1.2 eV, it missed the refractive index measured below the gap by 3% on average."}, "notes": ["The 4f electrons of Ho are held in the core, so every transition from or to them is missing, and the real crystal can absorb light below these onsets.", "The onsets share the error of HSE06's gap. In our tests on six semiconductors with 4f electrons in the core, HSE06's gap was narrower than the measured one, mostly an edge of absorption, by 0.35 eV on average and by up to 0.6.", "Coordinates of k are in the reciprocal axes of the conventional cell.", "The remaining notes are on the crystal's structure and ground state.", "Ho is calculated as trivalent, with its 4f electrons held in the core, so their moment and levels are left out. Its PAW file is pslibrary's, regenerated with an added f projector that was set by agreement with VASP.", "The gap in r²SCAN+rVV10 is usually too narrow, but the 4f levels that are left out, above all Pr's and Tb's, can really lie inside a wide gap, and make the real one narrower still."], "values": {"refractive_index_at_long_wavelengths": 2.26, "electronic_permittivity": 5.1, "refractive_index_at_589_nm": 2.39, "refractive_index_at_589_nm_by_polarisation": {"perpendicular to the ab plane": 2.3, "along b": 2.44, "along a": 2.44}, "birefringence_at_long_wavelengths": 0.1, "birefringence_at_589_nm": 0.137, "abbe_number": 12, "onset_of_direct_absorption_at_1_per_μm_eV": 3.56, "onset_above_band_gap_eV": 0.82, "onset_of_direct_absorption_at_10_per_μm_eV": 3.62, "direct_absorption_at_589_nm_per_μm": 0, "efficiency_of_an_ideal_solar_cell_0.5_μm_thick_by_direct_absorption_percent": 0.8}, "structure": {"cell": {"a": 7.238, "b": 12.539, "c": 8.253, "beta": 107}, "sites": [["Rb", "2a", 0, 0, 0], ["Rb", "4g", 0, 0.3337, 0], ["Ho", "4h", 0, 0.1667, 0.5], ["Y", "2d", 0, 0.5, 0.5], ["Se", "4i", 0.2305, 0, 0.6967], ["Se", "8j", 0.2332, 0.3325, 0.6969]], "relaxed_in": "r²SCAN+rVV10", "starting_structure": "a calculated one from the Alexandria database"}, "ground_state": {"method": "r²SCAN+rVV10", "program": "our DFT code", "energy_above_hull_meV_per_atom": 0, "magnetic_order_without_4f_moments": "none"}, "notes_on_the_results": {"notes": ["Every transition is moved up by 0.52 eV, which makes the least direct gap 3.27 eV, as in HSE06. The band gap in HSE06 is 2.74 eV, and without phonons nothing is absorbed between the two.", "The transition across r²SCAN+rVV10's least direct gap, at a point near k = (0, 0.89, 0), is forbidden or nearly so: its Kane energy 2|p|²/m is under 0.01 eV. The first transition at that point whose mean Kane energy is 1 eV or more lies 0.40 eV higher.", "The polarisations' onsets lie close together: their spread, from where one reaches 1 per μm to where all do, is 0.01 eV.", "Up to 10 eV, the mean ε₂, smoothed by 0.1 eV, has peaks of 8.9 at 4.1 eV, 7.9 at 6.5 eV, 7.6 at 7.4 eV and 3.7 at 9.3 eV.", "Sunlight (AM1.5G) offers 3.7 mA/cm² above the band gap of 2.74 eV, of which a film 500 nm thick on a mirror, with no reflection at its front, absorbs 0.4 by direct transitions. With only the radiative loss of a perfect absorber with that gap, a film's efficiency would be 0.8%. With so indirect a gap a real film also absorbs with a phonon's help, as silicon does, and could be far more efficient."]}, "run_times": {"this_property": ["Our DFT code, HSE06 single point with band energies (12 atoms, 30 k-points, bands at 6 k-points): 3.6 min on 16 vCPUs (Intel Xeon).", "Our DFT code, r²SCAN+rVV10 single point with independent-particle optics (12 atoms, 48 k-points, 157 bands, k·p interpolation between the k-points): 3.5 min on 4 vCPUs (Intel Xeon).", "Our DFT code, r²SCAN+rVV10 single point with independent-particle optics (12 atoms, 48 k-points, 1 k-point for the optics, 42 empty bands): 65 s on 4 vCPUs (Intel Xeon).", "Together these used 76 vCPU-minutes."]}}